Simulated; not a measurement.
{"formula": "Sr2TaN3", "space_group": "Cmc2_1", "property": "point defect", "of": {"defect": "Li on Sr's site"}, "method": {"name": "HSE06 supercell at one k-point, with the atoms held where r²SCAN left them after a search in PBEsol, and corrected for its size", "program": "VASP 6.6.1, with our DFT code for the band gap and the permittivities, and pydefect 0.10.1 for the correction", "known_error": "Only two deep acceptors' levels were checked, which were 0.06 and 0.13 eV deeper than measured; it binds localised holes less deeply than our study in r²SCAN, by up to 2 eV in the widest gaps."}, "notes": ["Charges from +1 to −1 were calculated, in a supercell of 72 atoms whose images lie 11.2 Å apart. There, at one mean-value k-point, away from Γ, VASP relaxed ten defect structures with PBEsol, and then, with r²SCAN, the best at each charge that the defect held. A relaxation stops, often at its first step in the second functional, once it is predicted to gain under 4 meV more in the first or 8 meV in the second, and that gain is counted. One that runs out of steps may have up to 50 meV left. The size correction (after Kumagai and Oba) uses a static permittivity of 9.3 to 12.9 by axis.", "Only the nearest neighbours are listed, so longer bonds may be left out.", "The remaining notes are on the crystal's structure and ground state.", "The gap in r²SCAN is typically 20 to 30% too narrow, by our tests."], "caution": "Some of these results are doubtful; see the notes after them.", "structure": {"cell": {"a": 11.783, "b": 6.869, "c": 5.579}, "sites": [["Sr", "8b", 0.1612, 0.1703, 0], ["Ta", "4a", 0, 0.345, 0.4732], ["N", "4a", 0, 0.3933, 0.1271], ["N", "8b", 0.1366, 0.198, 0.5318]], "relaxed_in": "r²SCAN", "starting_structure": "a guess, made by putting other elements into another crystal's structure, and relaxing or resizing it with learned potentials"}, "values": {"host_band_gap_eV": 3.29, "stable_charges": [0, -1], "further_charges_may_be_stable": true, "transition_levels": [{"charges": "0/-1", "above_valence_band_eV": 0.55, "below_conduction_band_eV": 2.73}]}, "ground_state": {"method": "r²SCAN", "program": "our DFT code", "energy_above_hull_meV_per_atom": 0, "magnetic_order": "none"}, "notes_on_the_results": {"notes": ["VASP then ran HSE06 on two of the defect's structures and on the perfect cell, with the atoms held. Those are the states that were stable in r²SCAN or might become so, and the hybrid hasn't tested any other charge. The valence-band top is the perfect cell's highest level, moved by r²SCAN's step from its k-point to the true top, and the gap of 3.3 eV is HSE06's by our DFT code. These values leave out spin–orbit coupling, which hardly changes the ground state's gap.", "As the Fermi level rises through the gap, the defect's charge goes from 0 to −1. (0/−1) lies 0.55 eV above the valence-band top and 2.73 eV below the conduction-band bottom. No positive state was found to be stable in the gap (but no starting structure put a second hole into the first one's distortion).", "Counting from the valence-band top, the study from r²SCAN's energies, in the same gap, has (0/−1) at 0.74 eV. That study's energy at a charge of 0 isn't plain r²SCAN's, whose self-interaction tends to spread a carrier. The trapped hole's energy is taken from its orbital, as calculated in the same structure without that carrier.", "At a charge of −1, it has 3 N at 2.17 to 2.75 Å, where Sr had 5 N at 2.54 to 2.99 Å (of which 2 N are now 2.95 to 3.52 Å away), and lies 0.5 Å off the site. At a charge of 0, with one unpaired electron and 75% of the atoms' spin on two N, it has 3 N at 2.21 to 2.27 Å, where Sr had 5 N at 2.54 to 2.99 Å (of which 2 N are now 3.54 to 3.58 Å away), and lies 0.6 Å off the site.", "At a charge of 0, HSE06 leaves a force of 0.8 eV/Å, net of any in the perfect cell, on an atom, so that state might gain up to some tenths of an eV by relaxing. With self-interaction taken out, the study in r²SCAN traps a hole 0.74 eV from the valence-band top, at a charge of 0. Methods can differ by half an eV or more on such a carrier, even on one structure.", "HSE06 often makes so wide a gap too narrow, by a few tenths of an eV or, in the widest, by over 2 eV, so levels may lie further from one edge or both than is given, and one just inside the true gap may be missed."]}, "run_times": {"this_property": ["Our DFT code, r²SCAN single point (12 atoms, 48 k-points): 14 s on 4 vCPUs (Intel Xeon).", "Our DFT code, HSE06 single point (12 atoms, 48 k-points): 53 s on 16 vCPUs (Intel Xeon).", "Our DFT code, r²SCAN single point with band energies (12 atoms, 90 k-points, bands at 4 k-points): 20 s on 4 vCPUs (Intel Xeon).", "Our DFT code, r²SCAN DFPT Γ-point phonons, permittivity and Born charges with their ground state (12 atoms, 72 k-points, further k-points of its own for the field's response): 28 s on 16 vCPUs (AMD EPYC).", "pydefect, finite-size charge corrections, 19 runs: 1 to 4 s each on 4 vCPUs, summing to 50 s.", "Its runs, timed or not, include those on the perfect crystal, and the semilocal search for the defect's structures."]}}